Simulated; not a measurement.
{"series": "Al(CH2CHCH2)(N(CH3)2)2*, on the clean faces of conductors", "what_changes": "the face", "about": "These values are gathered from the members' own records, and the series may have further members that aren't given here. A pair of members is compared in the methods that have both. The methods disagree on it if two put it in opposite orders, each by more than any stated margin, and it's otherwise too close to tell if one is within that margin. Signs are counted likewise. A percentage is null where the mean size is within the margin. Agreement between methods doesn't show that they're right.", "quantities": [{"quantity": "the energy of Al(CH2CHCH2)(N(CH3)2)2(g) → Al(CH2CHCH2)(N(CH3)2)2*, in eV", "methods_and_checks": ["Plane-wave PAW DFT. rev-vdW-DF2 made the structures and vibrations, from starts that learned potentials proposed, and r²SCAN+rVV10, optB88-vdW and RPBE are single points on those structures. optB88-vdW is close kin to rev-vdW-DF2, so their agreement shows little, and RPBE has no dispersion, so it binds large fragments too weakly. A star marks what is adsorbed. Each fragment is alone in its cell on a clean face, where a film that grows is crowded and rough. Energies are electronic, with no zero-point energy unless they say so. Against 9 binding energies of H, O and small molecules on Ru, Rh and Ir, derived from measurements, the mean absolute error was 0.33 eV (29% of the mean size) in rev-vdW-DF2, 0.49 (43%) in r²SCAN+rVV10, 0.33 (29%) in optB88-vdW and 0.29 (25%) in RPBE. In rev-vdW-DF2, all of them were too strong. RPBE's error is mostly that of NH₃ and two alkanes, which it binds too weakly or not at all. In rev-vdW-DF2, 7 differences between them of over 0.2 eV (0.61 on average) were 25% off, and 100% had the right sign. So rev-vdW-DF2 missed our pass mark (0.2 eV and 25%, with differences under 50% off and 85% right in sign). Trends between faces are barely tested. No measured case had a halogen, a precursor or a large ligand, or was on Mo or a compound. In all 26 whole reactions that were checked against tabulated enthalpies (of metal halides, carbonyls and RuO₄), all four methods put the way from the gaseous precursor to the film too far uphill, by a mean 1.6 to 1.9 eV a molecule (47% to 57% of the mean size). Their spread doesn't show this error, and how it's shared among the steps is unknown."], "members": [{"member": "CoAl(110)", "note": "It had the program's warning on its electronic state: unconfirmed nonmagnetic state.", "rev-vdW-DF2": -3.39, "r²SCAN+rVV10": -3.63, "optB88-vdW": -3.34, "RPBE": -1.16}, {"member": "IrAl(110)", "rev-vdW-DF2": -3.59, "r²SCAN+rVV10": -3.92, "optB88-vdW": -3.68, "RPBE": -1.47}, {"member": "Ni₂Al₃(10-11)", "rev-vdW-DF2": -3.43, "r²SCAN+rVV10": -3.71, "optB88-vdW": -3.47, "RPBE": -1.45}, {"member": "RhAl(110)", "rev-vdW-DF2": -3.21, "r²SCAN+rVV10": -3.49, "optB88-vdW": -3.28, "RPBE": -1.07}], "agreement": {"margin": 0.05, "all methods but RPBE": {"on_each_member's_sign": {"agree": 4, "disagree": 0}, "on_each_pair's_order": {"agree": 5, "disagree": 0, "too_close_to_tell": 1}}, "all methods": {"on_each_member's_sign": {"agree": 4, "disagree": 0}, "on_each_pair's_order": {"agree": 4, "disagree": 0, "too_close_to_tell": 2}}, "r²SCAN+rVV10 against rev-vdW-DF2": {"on_each_member's_sign": {"agree": 4, "disagree": 0}, "on_each_pair's_order": {"agree": 5, "disagree": 0, "too_close_to_tell": 1}, "mean_difference": -0.282, "mean_absolute_difference_as_percent_of_the_mean_size": 8.3, "mean_absolute_difference_in_changes_between_members_as_percent_of_their_mean_size": 22.9}, "optB88-vdW against rev-vdW-DF2": {"on_each_member's_sign": {"agree": 4, "disagree": 0}, "on_each_pair's_order": {"agree": 5, "disagree": 0, "too_close_to_tell": 1}, "mean_difference": -0.0375, "mean_absolute_difference_as_percent_of_the_mean_size": 1.8, "mean_absolute_difference_in_changes_between_members_as_percent_of_their_mean_size": 38.1}, "RPBE against rev-vdW-DF2": {"on_each_member's_sign": {"agree": 4, "disagree": 0}, "on_each_pair's_order": {"agree": 4, "disagree": 0, "too_close_to_tell": 2}, "mean_difference": 2.12, "mean_absolute_difference_as_percent_of_the_mean_size": 62.2, "mean_absolute_difference_in_changes_between_members_as_percent_of_their_mean_size": 65.3}}}]}